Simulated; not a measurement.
{"film": "amorphous In₂O₃", "guest": "Re", "method": "Plane-wave PAW DFT in our DFT code, at Γ, in fixed periodic cells with one added atom of the guest. Many starts were proposed by a learned potential, and r²SCAN found every structure here, with a cutoff of 330 eV, coarse grids and a held total spin. Energies are single points at those structures, with a free spin and the program's search for lower electronic states, in r²SCAN, r²SCAN+rVV10 and PBEsol at 570 eV, and in HSE06 and DD-PBE0 at 510 eV. (The cutoffs are smooth, and the program's warnings quote their upper ends, 10% higher.) Another method may prefer another site, spin or path than r²SCAN's. DD-PBE0 is PBE0 with 1/ε∞ of exact exchange, here 0.23. A full shell with a wide gap was tested for a magnetic state only in r²SCAN. There is no spin–orbit coupling, and no thermal or zero-point term. A cell's highest filled and lowest empty Kohn–Sham levels are given where they lie at the guest, shifted for its images, which can put them outside the gap.", "cells": "The film is modelled by 6 periodic cells, with no surface, which were chosen from 8 for a low energy and a wide gap. First the learned potential PET-MAD-S 1.6 quenched them from the melt at a median rate of about 60 K/ps, with springs to keep hot anions from pairing. r²SCAN, in an earlier build of our DFT code, then aged each by keeping whichever of over 100 local disturbances lowered it, and r²SCAN+rVV10 relaxed it to zero stress. This record uses 2 of them.", "check_against_measurements": "We found no measured energy of solution or charge level to check these against. Ten ions' bonds in silica, two silicate glasses and As₂Se₃ were a mean of 3.7% from those in X-ray absorption, and mostly too long, which missed our mark of 3%. The measured ions have compensating charges nearby, which these lack, and six are in a glass of another composition.", "known_errors": "Cells scatter by a median 0.14 eV, and in 10 trials another seed's first search moved the stablest energy by a mean of 0.15 eV (each about 6% of a typical one), and at worst by 0.65 eV. In cells four times as large, 9 energies at charge +1 moved by a mean of 0.02 eV (about 1%), 16 at +2 by 0.10 eV (2%), and 10 at higher charges by 0.25 eV (5%), and at worst by 0.53 eV. About a tenth of charged sites have a potential that is centred away from the guest, and can be further off. VASP's r²SCAN, at the same structures, differed from 21 energies of solution by a mean of 0.04 eV (1.5%). A search twice as hard found a site over 0.1 eV lower for 16 of 81 charges, and ended that much higher for 3. Real films have rarer and deeper sites, and other defects, than a few small cells do, and their density may differ.", "film_alone": {"atoms_in_a_cell": {"In": 42, "O": 63}, "density_g_per_cm3": 7.13, "r²SCAN_permittivity_at_Γ_as_a_median_of_three_cells": {"static": 15.25, "optical": 4.4}, "gap_at_Γ_eV": {"r²SCAN": 1.14, "r²SCAN+rVV10": 1.1, "PBEsol": 0.56, "HSE06": 2.1, "DD-PBE0": 2.64}}, "definitions": "An energy of solution is that of moving one atom from its own crystal (hcp Re, relaxed in each semilocal method on a dense mesh), or from the vacuum, to the lowest site found in a cell. Any electrons go to or from the middle of that method's gap. A real contact sets another Fermi level, and each eV higher adds the charge × 1 eV, so a negative energy needn't mean that the metal dissolves. A charge is the whole cell's, and needn't be the guest's oxidation state. Its images are corrected by Kumagai and Oba's scheme. Charges from 0 to +6 were tried. A learned potential relaxed over 100 starts in a cell, in its voids and its bonds, and at each charge r²SCAN relaxed the lowest few and some others. The guest replaces no atom, so a slow reaction with the film could end lower. A charge has values only if r²SCAN leaves no loose electron, hole or spin in the film in at least half of the cells, though the film's own bonds may take up or give a pair of electrons. A level under 0 or over the gap lies in a band. Two of the film's atoms count as bonded up to 0.33 Å over their covalent radii's sum, unless both are Si, Ge, B or P and they share two or more N, O or C neighbours. A bond is listed as broken or made only if their distance also changes by over 0.5 Å, and a metal's contacts with metals, Si or Ge aren't listed.", "references'_moments_μB": {"the_free_atom": 5.0}, "charges_with_no_value": {"0": "In r²SCAN an electron lies in the film, away from the guest, in most or all of the cells.", "+1": "In r²SCAN an electron lies in the film, away from the guest, in most or all of the cells.", "+2": "In r²SCAN an electron lies in the film, away from the guest, in most or all of the cells.", "+3": "In r²SCAN an electron lies in the film, away from the guest, in most or all of the cells.", "+4": "In r²SCAN an electron lies in the film, away from the guest, in most or all of the cells.", "+5": "In r²SCAN an electron lies in the film, away from the guest, in most or all of the cells.", "+6": "In r²SCAN an electron lies in the film, away from the guest, in most or all of the cells."}, "run_times": ["the guest's starting places, by geometry alone, 2 runs: 8 to 10 s each on 4 vCPUs (AMD EPYC 9755).", "relaxations with a learned potential, and not DFT, 28 runs (106 atoms): 4 to 18 s each on one shared H100.", "relaxations at each charge, in r²SCAN at the searches' cutoff, in our DFT code, 2 runs (106 atoms): 108 to 128 s each on one H100.", "single points in r²SCAN, then r²SCAN+rVV10, then PBEsol, with the search for lower states, in our DFT code, 4 runs (105 to 106 atoms): 98 to 299 s each on 8 vCPUs (AMD EPYC, AMD EPYC 9755).", "single points in HSE06, then DD-PBE0, with the search for lower states, in our DFT code, 2 runs (105 atoms): 24 to 28 s each on one H200.", "relaxations at each charge, in r²SCAN at the searches' cutoff, in our DFT code, 2 runs: 1 to 2 s each on 4 vCPUs (AMD EPYC 9755).", "single points in HSE06, then DD-PBE0, with the search for lower states, in our DFT code, 2 runs (106 atoms): 32 to 38 s each on one H100.", "relaxations of the film with the guest taken out, in r²SCAN at the searches' cutoff, in our DFT code, 2 runs (105 atoms): 183 to 439 s each on 4 vCPUs (AMD EPYC 9755).", "single points in r²SCAN, with the search for lower states, in our DFT code, 2 runs (105 atoms): 54 to 81 s each on 8 vCPUs (AMD EPYC 9755).", "the free atom in r²SCAN, in our DFT code (1 atoms): 25 s on 8 vCPUs (AMD EPYC).", "the free atom in r²SCAN+rVV10, in our DFT code (1 atoms): 38 s on 8 vCPUs (AMD EPYC).", "the free atom in PBEsol, in our DFT code (1 atoms): 18 s on 8 vCPUs (AMD EPYC).", "the free atom in HSE06, in our DFT code (1 atoms): 29 s on 8 vCPUs (AMD EPYC).", "the free atom in DD-PBE0, in our DFT code (1 atoms): 44 s on 8 vCPUs (AMD EPYC 9755).", "the guest's own crystal, relaxed in r²SCAN, in our DFT code (2 atoms): 18 s on 8 vCPUs (AMD EPYC).", "the guest's own crystal, relaxed in r²SCAN+rVV10, in our DFT code (2 atoms): 19 s on 8 vCPUs (AMD EPYC).", "the guest's own crystal, relaxed in PBEsol, in our DFT code (2 atoms): 13 s on 8 vCPUs (AMD EPYC)."]}